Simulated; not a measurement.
{"formula": "Cs5SiAs3", "space_group": "Pnma", "property": "orbital make-up of the electronic states", "method": {"name": "r²SCAN+rVV10, with Löwdin's projections of the states", "program": "our DFT code", "known_error": "In our tests on 61 crystals, our DFT code and VASP agreed within 0.05 eV on a centre and 1 point on a share nine times in ten, but another choice of orbitals often changes a share by 10 to 60% of itself, and typically moves a centre by 0.1 eV, or by 0.3 for an early metal's d and 0.7 for a metal's p."}, "notes": ["Our DFT code projects the states on free atoms' orbitals, made orthogonal by Löwdin's method, and our own script averages over energy, so counts and shares are approximate.", "A shell's centre is the mean energy of the middle 80% of its filled states, over all its element's atoms, and its marks are the means around their 10% and 90% points. Its count includes its share of the bonds, so a formally empty shell has one too.", "Energies are from the valence-band top, and states are counted down to −17 eV. A shell may have gaps between its marks, so its centre is a mean and needn't be a level. Weight in a distant band can pull a mark far out, and the centre too.", "The shares of the highest filled and the lowest empty state are means over any states that are degenerate with them. Those within 0.3 eV can differ, since a flatter band nearby can outweigh that state.", "The rest of the states lies in shells that aren't named, such as most elements' outer s, or in no orbital, as between the atoms. Most metals' empty p shells aren't projected on, so their neighbours' counts and shares take in part of that weight.", "The empty d shell of Cs isn't projected on, so the other atoms' shares take in part of that weight.", "These states are calculated without spin–orbit coupling, which would split Cs 5p."], "caution": "The crystal's structure or ground state is in some doubt; see the notes after the results.", "values": {"filled_shells": {"Cs 5p": {"electrons_per_atom": 5.9, "centre_eV": -9.76, "lower_mark_eV": -10.6, "upper_mark_eV": -9.1}, "Si 3p": {"electrons_per_atom": 2.6, "centre_eV": null, "lower_mark_eV": null, "upper_mark_eV": -2.2}, "As 4s": {"electrons_per_atom": 1.7, "centre_eV": -9.55, "lower_mark_eV": -11.5, "upper_mark_eV": -5.1}, "As 4p": {"electrons_per_atom": 4.4, "centre_eV": -1.29, "lower_mark_eV": -4.0, "upper_mark_eV": -0.3}}, "shares_within_0.3_eV_of_the_valence_band_top_percent": {"As 4p": 89, "the rest": 11}, "shares_within_0.3_eV_of_the_conduction_band_bottom_percent": {"Si 3p": 37, "As 4p": 25, "As 4s": 1, "the rest": 37}, "shares_of_the_highest_filled_state_percent": {"As 4p": 91, "the rest": 9}, "shares_of_the_lowest_empty_state_percent": {"Si 3p": 40, "As 4p": 21, "the rest": 39}}, "structure": {"cell": {"a": 14.36, "b": 6.036, "c": 15.711}, "sites": [["Cs", "4c", 0.0502, 0.25, 0.1586], ["Cs", "4c", 0.0643, 0.25, 0.455], ["Cs", "4c", 0.1231, 0.25, 0.6883], ["Cs", "4c", 0.2788, 0.25, 0.2986], ["Cs", "4c", 0.3554, 0.25, 0.5513], ["Si", "4c", 0.261, 0.25, 0.9353], ["As", "4c", 0.103, 0.25, 0.915], ["As", "4c", 0.3084, 0.25, 0.0742], ["As", "4c", 0.3665, 0.25, 0.8248]], "relaxed_in": "r²SCAN+rVV10", "starting_structure": "a measured one from the Crystallography Open Database"}, "ground_state": {"method": "r²SCAN+rVV10", "program": "our DFT code", "energy_above_hull_meV_per_atom": 0, "magnetic_order": "none"}, "notes_on_the_results": {"notes": ["Part of Si 3p lies far down, among the s bands, which pull its lower mark down to −10.2 eV, and can pull its centre too, which comes out at −4.07 eV, so neither is given as a value.", "The highest energy at which Cs 5p holds most of the states is −8.95 eV, and the next band begins 3.30 eV above that.", "The remaining notes are on the crystal's structure and ground state.", "At its size, the gap in r²SCAN+rVV10 is typically 20 to 40% too narrow, by our tests, and can be under half the real one."]}, "run_times": {"this_property": ["Our DFT code, r²SCAN+rVV10 single point with density of states (36 atoms, 45 k-points, 144-point k-mesh for the density of states): 5.1 min on 16 vCPUs (AMD EPYC)."]}}